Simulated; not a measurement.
{"fragment": "HCl", "formula": "HCl", "covered_by": "CH*, 4 in the cell, or 3.2 a nm²", "face": "tetragonal MoSi₂(112)", "about": "Part of a network of reactions for the thermal atomic layer deposition of MoSi2 on itself. The slab was cut from the crystal at rev-vdW-DF2's lattice (a = 3.215, c = 7.867 Å), and is 8.3 Å thick, with its lowest 57% of atoms held and Si outermost. In rev-vdW-DF2 it had the lowest surface energy of 19 endings of 9 low-index faces that aren't polar, each in its smallest cell, at chemical potentials midway between those of the film's equilibria with its two neighbouring solids. In rev-vdW-DF2's tests of this slab with Cl, CO and an adatom, a finer k-mesh than the energies' moved an energy of adsorption by up to 0.02 eV (1.8%), a wider cell (where the site was the same) by 0.03 eV (2.3%), and more held layers by 0.09 eV (7.4%), where the percentages are of those energies' mean size. Its outer atoms shift off their symmetric places, in patterns that lie within 0.02 eV a cell of one another. The film is taken to be this form of the crystal, though it may grow in another, or be amorphous.", "method": "Plane-wave PAW DFT in our DFT code. rev-vdW-DF2 made the structures and vibrations, from starts that learned potentials proposed, and r²SCAN+rVV10, optB88-vdW and RPBE are single points on those structures. optB88-vdW is close kin to rev-vdW-DF2, so their agreement shows little. RPBE has no dispersion, so it binds large fragments too weakly, to the slab and to each other. A star marks what is adsorbed. Energies are electronic, with no zero-point energy unless they say so. PET-MAD ran with D3 dispersion. The slab is Mo24Si60, with its lowest 48 atoms held, in a cell of 1.24 nm² by 25 Å, with a dipole correction. Its k-mesh is 2×2 shifted for structures and 3×3 for energies, which are extrapolated from a Gaussian smearing of 0.2 eV. Each energy had a search for lower electronic states. rev-vdW-DF2's also tested for a magnet, and the other methods have spin only where it found one. In a bond or a structure the slab's atoms are marked (s) and the layer's (l), and z is from the slab's highest atom under the layer alone. Atoms count as bonded within 1.22 times the sum of their covalent radii plus 0.1 Å, and hollows of different stacking aren't told apart. Wavenumbers are with the slab held still, so by the reduced mass the stretch of a bond to one of its atoms is too low, by up to about half where that atom is much the lighter. The layer is held still too, so the stretch of a heavy atom's bond to one of its light atoms can be several times too low. The layer's copies are spectators, and whatever the equation names is added to them. Every structure has that same count, which stay whole on the slab but are arranged anew, and its energy is taken against the layer alone, as its own search arranged it, which needn't be the lowest way. What is added can squeeze the spectators into the rest of a small cell, which can cost more than on a wide face at this coverage. Only a metal atom that is added, bare or in a complex, may bond to spectators, and not if one of its ligands is their like. Any other bond to one counts as another species, and so as another step. Whether such a layer would form, or last at a process's temperature, isn't tested here.", "the_layer_alone_in_rev-vdW-DF2": {"copies_by_their_bonds": {"C to 1 Mo and 2 Si": 4}}, "known_errors": ["Against 9 binding energies of H, O and small molecules on Ru, Rh and Ir, derived from measurements, the mean absolute error was 0.33 eV (29% of the mean size) in rev-vdW-DF2, 0.49 (43%) in r²SCAN+rVV10, 0.33 (29%) in optB88-vdW and 0.29 (25%) in RPBE. In rev-vdW-DF2, all of them were too strong. RPBE's error is mostly that of NH₃ and two alkanes, which it binds too weakly or not at all. In rev-vdW-DF2, 7 differences between them of over 0.2 eV (0.61 on average) were 25% off, and 100% had the right sign. So rev-vdW-DF2 missed our pass mark (0.2 eV and 25%, with differences under 50% off and 85% right in sign). Trends between faces are barely tested. No measured case had a halogen, a precursor or a large ligand, or was on Mo or a compound.", "That check is of clean faces. Among spectators only two values were checked, water's binding among O on Ru and CO's barrier to burning among O on Rh (with 0.44 of a layer, against the measured 0.5), and the mean absolute error was 0.18 eV (20% of the mean size) in rev-vdW-DF2, 0.33 (37%) in r²SCAN+rVV10, 0.18 (21%) in optB88-vdW and 0.27 (30%) in RPBE. These are too few for a pass.", "A lower arrangement may exist. A fragment that is no step's reactant has seldom had such a start.", "Of 161 random states and tops on covered faces, a search twice as long from another seed found one lower by over 0.1 eV for 29 (18%), by 1.12 eV at most, and only a higher one for 25. It found one for 1 of the 2 that had none.", "In 14 random cases with no spin in the narrower cells, VASP's r²SCAN+rVV10 gave the saddles' heights over their two ends within 0.008 eV of this program's on average (1.0% of their mean size), and 0.04 eV at worst."], "search": "The learned potential PET-MAD relaxed 56 starts, and then 32 changes to the lowest. Some were set aside, as it broke up (3 starts). Another learned potential relaxed the lowest again. DFT relaxed 5 of the proposed structures.", "reaction": "HCl(g) → HCl*", "its_energy_eV": {"covered": {"rev-vdW-DF2": -0.29, "r²SCAN+rVV10": -0.3, "optB88-vdW": -0.33, "RPBE": 0.01, "range": "0.34 eV, 146% of their mean size (0.04 eV without RPBE)", "signs": "too near zero to tell"}, "clean": {"rev-vdW-DF2": -0.27, "r²SCAN+rVV10": -0.29, "optB88-vdW": -0.3, "RPBE": 0.01}}, "rise_from_the_clean_face_eV": {"rev-vdW-DF2": -0.02, "r²SCAN+rVV10": -0.01, "optB88-vdW": -0.03, "RPBE": 0.0, "range": "0.03 eV, of values near zero (0.02 eV without RPBE)", "signs": "too near zero to tell"}, "in_rev-vdW-DF2": {"bonded": "no bond to the slab", "bonded_on_the_clean_face": "no bond to the slab", "bonds_to_the_slab_Å": "none, and the nearest contact is 2.60 Å", "own_bonds_Å": {"Cl1–H2": 1.32}, "bader_charge_e": -0.08, "bader_charges_e": {"Cl1": -0.34, "H2": 0.26}, "work_function_eV": {"the_layer_alone": 4.19, "with_it": 4.47}, "wavenumbers_cm-1": "26 37 64 261 299 2491", "to_the_nearest_spectators_Å": ["Cl1–C(l) 4.05", "Cl1–C(l) 4.36", "H2–C(l) 5.20"], "structure_Å": "Cl1 0.00 0.00 2.65; H2 0.24 -0.81 1.64; C(l) -3.27 -1.04 0.50; C(l) -1.48 3.51 0.53; C(l) 4.92 -2.78 0.50"}, "run_times": ["a search for a fragment's layers with the learned potential PET-MAD (120 atoms): 2,987 s on 16 vCPUs (AMD EPYC).", "anneals by molecular dynamics, and relaxations with a learned potential, and not DFT (92 atoms): 129 s on one shared H100.", "relaxations with a learned potential, and not DFT, 2 runs (92 to 94 atoms): 1 s each on one shared H100.", "rev-vdW-DF2 relaxation of a slab in our DFT code, 9 runs (92 to 94 atoms): 74 to 226 s each on 16 vCPUs (AMD EPYC, Intel Xeon).", "rev-vdW-DF2 single point on a slab in our DFT code, with a search for lower electronic states, 3 runs (92 to 94 atoms): 34 to 328 s each on 16 vCPUs (AMD EPYC, Intel Xeon).", "a search for a fragment's poses with the learned potential PET-MAD (86 atoms): 168 s on 16 vCPUs (AMD EPYC).", "a search for a fragment's poses among spectators with the learned potential PET-MAD (94 atoms): 169 s on 16 vCPUs (AMD EPYC).", "r²SCAN+rVV10 single point on a slab in our DFT code, with a search for lower electronic states, 2 runs (92 to 94 atoms): 145 to 394 s each on 16 vCPUs (AMD EPYC, Intel Xeon).", "optB88-vdW single point on a slab in our DFT code, with a search for lower electronic states, 2 runs (92 to 94 atoms): 39 to 59 s each on 16 vCPUs (AMD EPYC).", "RPBE single point on a slab in our DFT code, with a search for lower electronic states, 2 runs (92 to 94 atoms): 34 to 47 s each on 16 vCPUs (AMD EPYC).", "rev-vdW-DF2 force constants of an adsorbate by finite differences in our DFT code (94 atoms): 159 s on 16 vCPUs (AMD EPYC)."]}